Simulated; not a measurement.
{"formula": "Zr4GeC3", "space_group": "P6_3/mmc", "property": "electric field gradients and quadrupole couplings", "method": {"name": "r²SCAN", "program": "dft", "known_error": "In our tests on 74 crystals, 83 quadrupole couplings of various elements lay typically 10% from the measured ones, and within 25% four times in five, though small ones can be far off."}, "notes": ["The gradients are for atoms at rest. Vzz is the tensor's principal value of largest size. A coupling is the size of eQVzz/h, for the isotope's tabulated quadrupole moment Q (Stone, IAEA, INDC(NDS)-0833, 2021). A site's number counts its element's sites in the structure's order."], "caution": "Some of these results are doubtful; see the notes after them.", "values": {"sites": {"Zr1": {"Vzz_1e21_V_per_m2": 2.33, "asymmetry": 0.0, "isotope": "91Zr", "quadrupole_coupling_size_MHz": 9.93, "highest_NQR_line_MHz": 2.98}, "Zr2": {"Vzz_1e21_V_per_m2": 0.08, "asymmetry": 0.0, "isotope": "91Zr", "quadrupole_coupling_size_MHz": 0.323, "highest_NQR_line_MHz": 0.097}, "Ge": {"Vzz_1e21_V_per_m2": -21.1, "asymmetry": 0.0, "Vzz_axis": "along c", "isotope": "73Ge", "quadrupole_coupling_size_MHz": 100.0, "highest_NQR_line_MHz": 16.7}, "C1": {"Vzz_1e21_V_per_m2": 0.51, "asymmetry": 0.0}, "C2": {"Vzz_1e21_V_per_m2": 0.32, "asymmetry": 0.0}}}, "structure": {"cell": {"a": 3.355, "c": 24.365}, "sites": [["Zr", "4e", 0, 0, 0.162], ["Zr", "4f", "1/3", "2/3", 0.0539], ["Ge", "2c", "1/3", "2/3", 0.25], ["C", "2a", 0, 0, 0], ["C", "4f", "1/3", "2/3", 0.6137]], "relaxed_in": "r²SCAN", "starting_structure": "a calculated one from the Open Quantum Materials Database"}, "ground_state": {"method": "r²SCAN", "program": "dft", "energy_above_hull_meV_per_atom": 0, "magnetic_order": "none"}, "notes_on_the_results": {"notes": ["By Löwdin's projections, Ge's p orbital along the axis of Vzz holds 1.24 electrons, and the two across it 0.86 each on average. These counts move charge from anions to cations, so they compare only between sites with like neighbours, and to about 0.03 electron. In our tests such counts followed large changes of a gradient, but not always those of about 10%.", "At Zr1, Zr2, C1 and C2, a coarser mesh of k-points may change the gradient by up to a quarter, or by 0.04 × 10²¹ V/m² where it is small."]}, "run_times": {"this_property": ["r²SCAN single point with electric field gradients (16 atoms, 1,083 k-points): 12 s on 16 vCPUs (AMD EPYC).", "r²SCAN single point with electric field gradients (16 atoms, 450 k-points): 19 s on 4 vCPUs (AMD EPYC).", "r²SCAN single point (16 atoms, 450 k-points): 31 s on 4 vCPUs (AMD EPYC).", "Together these used 6.5 vCPU-minutes."]}}